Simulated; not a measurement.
{"formula": "Cu3Sn", "space_group": "I4/mmm", "property": "surface energy and work function", "of": {"face": "(1 1 2)", "termination": "Cu3Sn, with Cu3Sn at 2.21 Å beneath it as cut"}, "method": {"name": "r²SCAN on a slab", "program": "dft", "known_error": "In our r²SCAN tests, work functions were 0.2 eV too low on average and up to 0.7 (37 faces of 16 crystals), and five elements' mean surface energies within 21% of measurement; compounds' are untested."}, "notes": ["The surface stress is rough: in our test on one face of a metal, it went from 0.8 to 1.9 N/m with the mesh and the thickness.", "The cut breaks 23.7 Cu–Cu (2.70 to 2.72 Å) and 23.7 Cu–Sn (2.70 to 2.72 Å) bonds per nm², for the two new faces together.", "The slab is bare and stoichiometric. A learned potential (PET-OMat) chose its cut and starting positions, from which r²SCAN relaxed it. A reconstruction may have been missed, and no other thickness was tried.", "The values leave out spin–orbit coupling.", "The remaining notes are on the crystal's structure and ground state.", "r²SCAN puts grey tin, the reference for Sn, about 0.1 eV per atom too far below white tin, the metal (against the real difference in Mehl et al., arXiv:2010.07168). So a metal's formation energy can be about 0.1 eV too high for each Sn atom, as our fit to measured intermetallics also finds, with a wide scatter. That changes its energy above the hull only where elemental Sn is a competing phase."], "caution": "The crystal's structure or ground state is in some doubt; see the notes after the results.", "structure": {"cell": {"a": 3.851, "c": 7.552}, "sites": [["Cu", "2a", 0, 0, 0], ["Cu", "4d", 0, 0.5, 0.25], ["Sn", "2b", 0, 0, 0.5]], "relaxed_in": "r²SCAN", "starting_structure": "a calculated one from the Alexandria database", "slab": {"atoms": 28, "thickness_A": 15.5, "surface_cell": {"a": 4.66, "b": 5.45, "gamma": 90.0}}}, "values": {"surface_energy_J_per_m2": 0.81, "work_function_eV": 4.63, "tensile_surface_stress_averaged_over_directions_N_per_m": 3.2, "outer_atoms_move_out_from_slab_middle_A": {"Cu": -0.08, "Sn": 0.27}}, "ground_state": {"method": "r²SCAN", "program": "dft", "energy_above_hull_meV_per_atom": 68, "magnetic_order": "none"}, "notes_on_the_results": {"notes": ["The remaining notes are on the crystal's structure and ground state.", "Another structure of this formula, one from the Materials Project in space group P6_3/mmc, lies 41 meV per atom below the crystal."]}, "run_times": {"this_property": ["The learned potential PET-OMat, first guess at the structure, which DFT may not use (4 atoms): 7 s on 4 vCPUs (Intel Xeon).", "The learned potential PET-OMat, screening and relaxations of candidate slabs, 3 runs (at most 112 atoms): from 29 s (1 face) to 2.8 min (13 faces) on 16 vCPUs (Intel Xeon), summing to 3.9 min.", "r²SCAN relaxation in a fixed cell, 4 runs (cell with vacuum): from 19 s (28 atoms, 56 k-points, 4 steps) to 2.1 min (40 atoms, 48 k-points, 4 steps) on 16 vCPUs, summing to 4.7 min.", "r²SCAN single point, 5 runs: from 35 s (8 atoms, 1,824 k-points) to 2.1 min (32 atoms, 120 k-points, cell with vacuum) on 16 vCPUs, summing to 5.6 min.", "r²SCAN single point, 3 runs: from 42 s (4 atoms, 3,600 k-points) to 85 s (16 atoms, 225 k-points, cell with vacuum) on 4 vCPUs (Intel Xeon), summing to 2.9 min.", "Together these used 4.0 vCPU-hours.", "These runs were for 4 cuts of its faces together."]}}